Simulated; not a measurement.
{"formula": "Ra2SrSe3", "space_group": "P-3m1", "property": "self-trapping of a carrier as a small polaron", "of": {"carrier": "electron"}, "method": {"name": "r²SCAN+rVV10 supercell at one k-point, searched from several distortions in PBEsol, with the carrier's self-interaction avoided by taking its energy from an orbital of the distorted, neutral cell and its forces from a run with a twentieth of it", "program": "VASP 6.6.1, with our DFT code for the permittivities", "known_error": "In 34 cases in oxides and halides, of which only three were free holes, it agreed with measurement on whether a carrier traps itself."}, "notes": ["A starting distortion around a single atom was calculated for Ra and Sr, and for no other element.", "The values leave out spin–orbit coupling.", "The remaining notes are on the crystal's structure and ground state.", "Nearly all the compounds of Ra from which the hull is built are copies of like elements' compounds, so a missing competing phase is likelier than usual.", "The gap in r²SCAN+rVV10 is typically 20 to 30% too narrow, by our tests.", "With spin–orbit coupling a gap in r²SCAN+rVV10 is usually too narrow, so it needn't be nearer the real one than the gap without."], "values": {"trapping_energy_eV": 0.0}, "structure": {"cell": {"a": 4.67, "c": 11.512}, "sites": [["Ra", "2d", "1/3", "2/3", 0.3243], ["Sr", "1a", 0, 0, 0], ["Se", "1b", 0, 0, 0.5], ["Se", "2d", "1/3", "2/3", 0.8514]], "relaxed_in": "r²SCAN+rVV10", "starting_structure": "a guess, made by putting other elements into another crystal's structure, with its cell estimated from like compounds, by learned potentials and a fit to DFT's volumes"}, "ground_state": {"method": "r²SCAN+rVV10", "program": "our DFT code", "energy_above_hull_meV_per_atom": 22, "magnetic_order": "none"}, "notes_on_the_results": {"notes": ["The supercell has 54 atoms, and its images lie 14.0 Å apart. In that cell, at one mean-value k-point, away from Γ, VASP relaxed two starting distortions with PBEsol, in which none bound the electron, and then the likeliest of them with r²SCAN+rVV10. In r²SCAN+rVV10, at that k-point, the undistorted cell's lowest empty orbital is 70% on Ra, 19% on Sr and 11% on Se, counting only what lies within spheres about the atoms, which would miss much of it if it is s-like.", "No self-trapped electron was found. From the likeliest starting structure it spread too far to count as localised in both functionals, even when the forces that it exerts on the atoms were artificially increased. So the trapping energy is given as 0. A large polaron, wider than the cell, isn't ruled out."]}, "run_times": {"this_property": ["Our DFT code, r²SCAN single point, 2 runs (6 atoms): 9 s (50 k-points) and 15 s (243 k-points) on 4 vCPUs (Intel Xeon).", "Our DFT code, r²SCAN single point with band energies, 2 runs (6 atoms, 50 k-points): 13 s (bands at 20 k-points) and 17 s (bands at 52 k-points) on 4 vCPUs (Intel Xeon).", "Our DFT code, r²SCAN DFPT Γ-point phonons, permittivity and Born charges with their ground state (6 atoms, 72 k-points, 72-point k-mesh for the field's response in a reduced basis, 400-point k-mesh for the sum of the electric susceptibility): 3.1 min on 16 vCPUs (Intel Xeon)."]}}